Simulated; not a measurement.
{"formula": "CdZnGe2P4", "space_group": "I-4", "property": "Seebeck coefficient against doping and temperature", "of": {"carriers": "holes"}, "method": {"name": "Boltzmann equation at a constant relaxation time, on r²SCAN's bands with spin–orbit coupling", "program": "The DFT code and BoltzTraP2 26.3.1"}, "notes": ["BoltzTraP2 interpolated the bands from 423 k-points that symmetry leaves distinct, and misses further points near the edges by about 3 meV.", "Each mass is that of one parabolic band with as many holes and the same conductivity or Seebeck coefficient.", "The values without an axis are for grains of all orientations side by side.", "While one sign of carrier conducts, the coefficient depends on how the relaxation time changes with energy, and not on its length. The second set of values has scattering in proportion to the density of states, which in doped crystals missed measurements by more, nearly always falling short, and sometimes had the wrong sign.", "The highest power factor is sought among the dopings of 10¹⁷ to 10²¹ per cm³ that give the coefficient the carriers' own sign, and leave the Fermi level within 0.5 eV of the gap.", "Doping only moves the Fermi level in the static crystal's bands, which is crude at 10²¹ per cm³. Phonon drag and polarons are left out, and whether the crystal can be so doped or so heated isn't calculated.", "The remaining notes are on the crystal's structure and ground state.", "The gap in r²SCAN is typically 20 to 30% too narrow, by our tests."], "caution": "Some of these results are doubtful; see the notes after them.", "structure": {"cell": {"a": 5.594, "c": 10.817}, "sites": [["Cd", "2a", 0, 0, 0], ["Zn", "2c", 0, 0.5, 0.25], ["Ge", "2b", 0, 0, 0.5], ["Ge", "2d", 0, 0.5, 0.75], ["P", "8g", 0.2311, 0.2379, 0.6302]], "relaxed_in": "r²SCAN", "starting_structure": "a calculated one from the Open Quantum Materials Database"}, "values": {"net_doping_per_cm3": [1e+18, 1e+19, 1e+20, 1e+21], "seebeck_coefficient_microvolt_per_K": {"300 K": [504, 315, 156, 49], "600 K": [630, 433, 245, 94], "900 K": [692, 496, 302, 131]}, "seebeck_coefficient_with_scattering_by_density_of_states_microvolt_per_K": {"300 K": [367, 191, 84, 21], "600 K": [521, 328, 161, 44], "900 K": [597, 402, 217, 67]}, "seebeck_coefficient_by_axis_microvolt_per_K": {"a": {"300 K": [509, 318, 156, 49], "600 K": [631, 434, 246, 94], "900 K": [693, 496, 302, 131]}, "c": {"300 K": [496, 310, 156, 49], "600 K": [628, 431, 244, 93], "900 K": [692, 494, 301, 131]}}, "conductivity_over_relaxation_time_1e18_per_ohm_m_s": {"300 K": [0.057, 0.57, 5.5, 50], "600 K": [0.054, 0.54, 5.3, 48], "900 K": [0.05, 0.5, 4.9, 44]}, "conductivity_over_relaxation_time_by_axis_1e18_per_ohm_m_s": {"a": {"300 K": [0.054, 0.54, 5.3, 48], "600 K": [0.052, 0.52, 5.1, 46], "900 K": [0.048, 0.48, 4.8, 43]}, "c": {"300 K": [0.064, 0.62, 5.9, 53], "600 K": [0.058, 0.58, 5.7, 50], "900 K": [0.053, 0.53, 5.3, 47]}}, "undoped_seebeck_coefficient_microvolt_per_K": {"900 K": -175}, "undoped_seebeck_coefficient_with_scattering_by_density_of_states_microvolt_per_K": {"900 K": -553}, "undoped_seebeck_coefficient_by_axis_microvolt_per_K": {"a": {"900 K": -217}, "c": {"900 K": -86}}, "undoped_conductivity_over_relaxation_time_1e18_per_ohm_m_s": {"900 K": 0.0022}, "undoped_conductivity_over_relaxation_time_by_axis_1e18_per_ohm_m_s": {"a": {"900 K": 0.0022}, "c": {"900 K": 0.0021}}, "undoped_carriers_of_each_sign_per_cm3": {"900 K": 1.7e+16}, "fermi_level_below_the_valence_band_top_eV": {"300 K": [-0.07, 0.0, 0.08, 0.26], "600 K": [-0.22, -0.1, 0.04, 0.25], "900 K": [-0.4, -0.22, -0.03, 0.22]}, "conductivity_mass_in_electron_masses": {"300 K": [0.49, 0.5, 0.51, 0.56], "600 K": [0.53, 0.53, 0.53, 0.59], "900 K": [0.56, 0.56, 0.57, 0.64]}, "seebeck_mass_in_electron_masses": {"300 K": [1.1, 1.1, 1.4, 1.6], "600 K": [1.4, 1.5, 1.5, 1.7], "900 K": [1.6, 1.6, 1.6, 1.7]}, "highest_power_factor_over_relaxation_time_1e10_W_per_m_K2_s": {"300 K": 15, "600 K": 45, "900 K": 77}, "doping_at_that_power_factor_per_cm3": {"300 K": 3e+20, "600 K": 5e+20, "900 K": 8e+20}, "seebeck_coefficient_at_that_power_factor_microvolt_per_K": {"300 K": 101, "600 K": 130, "900 K": 144}, "gap_of_these_bands_eV": 1.35}, "ground_state": {"method": "r²SCAN", "program": "dft", "energy_above_hull_meV_per_atom": 12, "magnetic_order": "none"}, "notes_on_the_results": {"notes": ["The bands have a gap of 1.35 eV, against a gap of 1.36 eV without spin–orbit coupling.", "Within 0.3 eV of their top, the valence bands have maxima at Γ (one valley), at Γ (one valley, 0.05 eV lower) and at Γ (one valley, 0.12 eV lower).", "The undoped values hang on the gap, and the coefficient above all on the assumption that electrons and holes have the same relaxation time. At 900 K they hold only for a perfect crystal, since a real one's defects can outnumber so few carriers. At 300 and 600 K the gap is too wide for the sums to give them."], "on_the_method": {"known_error": "In our only tests with gaps over 1 eV in r²SCAN, on three oxides and TiCoSb, whose gaps reach 2.2 eV, it fell short of all 14 measured coefficients, typically by a third."}}, "run_times": {"this_property": ["r²SCAN+SOC single point with band energies, 4 runs (8 atoms, 4×4×4 k-mesh): from 12 s (bands at 39 k-points) to 54 s (bands at 219 k-points) on 16 vCPUs (AMD EPYC), summing to 1.9 min.", "BoltzTraP2, band interpolation and Boltzmann transport (8 atoms, 14 bands, 423 irreducible k-points): 17 s on 4 vCPUs (AMD EPYC).", "BoltzTraP2, band interpolation and search for valleys (8 atoms, 14 bands, 423 irreducible k-points): 15 s on 4 vCPUs (AMD EPYC).", "Together these used 32 vCPU-minutes."]}}